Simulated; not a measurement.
{"fragment": "Ta(NH2)Br5", "formula": "TaH2NBr5", "face": "ε-TaN(10-11)", "about": "Part of a network of reactions for the thermal atomic layer deposition of TaN on itself. The slab was cut from the crystal at rev-vdW-DF2's lattice (a = 5.210, c = 2.913 Å), and is 9.2 Å thick, with its lowest 58% of atoms held and N outermost. In rev-vdW-DF2 it had the lowest surface energy of 12 endings with the film's own formula, of 4 low-index faces that aren't polar, each in its smallest cell. In rev-vdW-DF2's tests of this slab with Cl, CO and an adatom, a finer k-mesh than the energies' moved an energy of adsorption by up to 0.02 eV (0.7%), a wider cell (where the site was the same) by 0.006 eV (0.3%), and more held layers by 0.03 eV (1.1%), where the percentages are of those energies' mean size. Vibrations are taken on a rigid slab, so by the reduced mass the stretch of a bond to one of its N, other than H's, can be a quarter or more too low. The film is taken to be this form of the crystal, though it may grow in another, or be amorphous.", "method": "Plane-wave PAW DFT. rev-vdW-DF2 made the structures and vibrations, from starts that learned potentials proposed, and r²SCAN+rVV10, optB88-vdW and RPBE are single points on those structures. optB88-vdW is close kin to rev-vdW-DF2, so their agreement shows little, and RPBE has no dispersion, so it binds large fragments too weakly. A star marks what is adsorbed. Each fragment is alone in its cell on a clean face, where a film that grows is crowded and rough. Energies are electronic, with no zero-point energy unless they say so. The slab is Ta48N48, with its lowest 56 atoms held, in a cell of 1.12 nm² by 27.5 Å, with a dipole correction. Its k-mesh is 2×2 shifted for structures and 3×3 shifted for energies, which are extrapolated from a Gaussian smearing of 0.2 eV. Each energy had a search for lower electronic states. rev-vdW-DF2's also tested for a magnet, and the other methods have spin only where it found one. Free molecules and solids were relaxed in rev-vdW-DF2 too, in cells and meshes of their own, and each method has one cutoff for them and the slab. Atoms count as bonded within 1.22 times the sum of their covalent radii plus 0.1 Å, and hollows of different stacking aren't told apart. Wavenumbers are with the slab held still, so by the reduced mass the stretch of a bond to one of its atoms is too low, by up to about half where that atom is much the lighter.", "search": "The learned potential PET-MAD relaxed 112 starts, which were made by docking it at random sites. It then tried 96 changes to the lowest. Another learned potential relaxed 144 more starts. DFT relaxed 5 of the proposed structures.", "known_errors": ["Against 9 binding energies of H, O and small molecules on Ru, Rh and Ir, derived from measurements, the mean absolute error was 0.33 eV (29% of the mean size) in rev-vdW-DF2, 0.49 (43%) in r²SCAN+rVV10, 0.33 (29%) in optB88-vdW and 0.29 (25%) in RPBE. In rev-vdW-DF2, all of them were too strong. RPBE's error is mostly that of NH₃ and two alkanes, which it binds too weakly or not at all. In rev-vdW-DF2, 7 differences between them of over 0.2 eV (0.61 on average) were 25% off, and 100% had the right sign. So rev-vdW-DF2 missed our pass mark (0.2 eV and 25%, with differences under 50% off and 85% right in sign). Trends between faces are barely tested. No measured case had a halogen, a precursor or a large ligand, or was on Mo or a compound.", "In all 26 whole reactions that were checked against tabulated enthalpies (of metal halides, carbonyls and RuO₄), all four methods put the way from the gaseous precursor to the film too far uphill, by a mean 1.6 to 1.9 eV a molecule (47% to 57% of the mean size). Their spread doesn't show this error, and how it's shared among the steps is unknown.", "A random 75 early fragments were searched again, about three times as hard and from another seed. In rev-vdW-DF2 that found a state over 0.1 eV lower (3% of a mean formation energy) in 6 of them, by at most 0.8 eV. The larger ones among them had had about 50 to 65 starts on PET-MAD, where later ones have 112."], "first_starts_that_became_something_else_on_PET-MAD": {"Ta(NH2)Br3* + 2 Br*": 52, "Ta(NH2)Br4* + Br*": 33, "Ta(NH2)Br2* + 3 Br*": 16, "TaBr4* + NH2* + Br*": 1}, "formation_energy_eV": {"reaction": "Ta(solid) + 5 HBr(g) + NH3(g) → Ta(NH2)Br5* + 3 H2(g)", "rev-vdW-DF2": -7.89, "r²SCAN+rVV10": -8.77, "optB88-vdW": -8.48, "RPBE": -5.72, "range": "3.05 eV, 40% of their mean size (0.88 eV without RPBE)", "signs": "agree"}, "in_rev-vdW-DF2": {"bonded": "Br to 1 Ta; Br to 2 Ta (×2)", "bonds_to_the_slab_Å": {"Br3–Ta(s)": [2.66], "Br4–Ta(s)": [2.66, 3.0], "Br5–Ta(s)": [2.7, 2.89]}, "own_bonds_Å": {"Ta1–Br2": 2.45, "Ta1–Br3": 2.7, "Ta1–Br4": 3.1, "Ta1–Br5": 2.91, "Ta1–Br6": 2.46, "Ta1–N7": 1.94, "N7–H8": 1.02, "N7–H9": 1.02}, "bader_charge_e": -1.19, "bader_charges_e": {"Ta1": 1.94, "Br2": -0.48, "Br3": -0.57, "Br4": -0.61, "Br5": -0.6, "Br6": -0.47, "N7": -1.15, "H8": 0.37, "H9": 0.38}, "work_function_eV": {"clean": 4.28, "with_it": 4.33}, "d_band_centre_of_the_bonded_atoms_when_clean_eV": 0.88, "moment_of_the_cell_μB": 0.96, "largest_move_of_a_slab_atom_Å": 0.1, "wavenumbers_cm-1": "19 24 37 42 49 54 64 69 73 81 84 109 117 136 149 151 169 208 234 238 315 572 671 674 1502 3373 3456", "poses_and_their_eV_above_it_on_the_structures_mesh": [["Br to 1 Ta; Br to 2 Ta (×2)", 0.0], ["Br to 1 Ta; Br to 2 Ta", 0.42], ["Br to 2 Ta; Br to 1 Ta", 0.43]], "structure_Å": "Ta1 0.00 0.00 3.08; Br2 -1.26 2.09 3.38; Br3 1.54 -1.94 1.99; Br4 1.87 1.89 1.48; Br5 -2.26 -0.78 1.41; Br6 1.75 0.39 4.77; N7 -0.94 -1.28 4.20; H8 -1.74 -1.86 3.95; H9 -0.66 -1.44 5.17; Ta(s) 2.49 -1.70 -0.48; Ta(s) 0.29 0.90 -0.86; Ta(s) 2.50 3.53 -0.52; Ta(s) -1.59 -1.75 -1.23; Ta(s) -2.91 1.00 -0.53"}, "doubts": ["Some of these results are doubtful; see the notes after them."], "notes_on_the_results": {"doubts": ["In DFT 2 of its 5 starts didn't stay whole, and the lowest of those became Ta(NH2)Br2* + 3 Br*, so this minimum may be a high and short-lived one, whose energy is no guide to how strongly the face binds it."]}, "run_times": ["a search for a fragment's poses with the learned potential PET-MAD (105 atoms): 924 s on 16 vCPUs (Intel Xeon).", "relaxations with a learned potential, and not DFT (105 atoms): 27 s on one shared H100.", "rev-vdW-DF2 relaxation of a slab, 6 runs (96 to 105 atoms): 72 to 2,413 s each on 16 vCPUs (AMD EPYC).", "rev-vdW-DF2 single point on a slab, with a search for lower electronic states, 2 runs (96 atoms): 88 to 674 s each on 16 vCPUs (AMD EPYC, Intel Xeon).", "r²SCAN+rVV10 single point on a slab, with a search for lower electronic states (96 atoms): 280 s on 16 vCPUs (AMD EPYC).", "optB88-vdW single point on a slab, with a search for lower electronic states (96 atoms): 127 s on 16 vCPUs (Intel Xeon).", "RPBE single point on a slab, with a search for lower electronic states (96 atoms): 103 s on 16 vCPUs (Intel Xeon).", "rev-vdW-DF2 single point on a slab, with a search for lower electronic states (105 atoms): 1,081 s on 32 vCPUs (Intel Xeon).", "rev-vdW-DF2 force constants of an adsorbate by finite differences in the DFT code, 2 runs (105 atoms): 1,907 to 3,726 s each on 16 vCPUs (Intel Xeon).", "r²SCAN+rVV10 single point on a slab, with a search for lower electronic states (105 atoms): 4,142 s on 32 vCPUs (Intel Xeon).", "optB88-vdW single point on a slab, with a search for lower electronic states (105 atoms): 1,784 s on 32 vCPUs (Intel Xeon).", "RPBE single point on a slab, with a search for lower electronic states (105 atoms): 507 s on 32 vCPUs (Intel Xeon)."]}